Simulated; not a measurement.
{"series": "A free film of monoclinic (P2₁/c) HfO2 with (010) faces, 6 layers of cations thick, at its crystal's own lattice, with n × (O replaced by 2 F) on each face of the cell", "what_changes": "the number n", "about": "These values are gathered from the members' own records, and the series may have further members that aren't given here. A pair of members is compared in the methods that have both. The methods disagree on it if two put it in opposite orders, each by more than any stated margin, and it's otherwise too close to tell if one is within that margin. Signs are counted likewise. A percentage is null where the mean size is within the margin. Agreement between methods doesn't show that they're right.", "quantities": [{"quantity": "the mean surface energy of its two faces, against free HF and H2O at 0 K, in J/m²", "methods_and_checks": ["Single points, in VASP unless another code is named, on r²SCAN+rVV10 structures that the learned potential PET-MAD searched, at 0 K with static nuclei. One-shot HSE06 is HSE06's energy and levels on r²SCAN+rVV10's orbitals, without self-consistency. It hasn't been checked against measurements. A search with twice the effort, from another seed, found a lower form, by over 0.02 J/m², in 3 of 34 films with an ending or moved ions that keep their phase. The largest gain was 0.09 J/m², or 8% of their mean surface energy. The records give the forms so found, but a film with no such start may have missed as much."], "members": [{"member": "n = 1", "r²SCAN+rVV10": 0.451, "r²SCAN": 0.252, "PBEsol": 0.306, "LDA": 0.36, "one-shot HSE06": 0.255, "HSE06": 0.253}, {"member": "n = 2", "r²SCAN+rVV10": -1.054, "r²SCAN": -1.2, "PBEsol": -1.001, "LDA": -1.124, "one-shot HSE06": -1.058, "HSE06": -1.062}], "agreement": {"margin": 0.02, "all methods": {"on_each_member's_sign": {"agree": 2, "disagree": 0}, "on_each_pair's_order": {"agree": 1, "disagree": 0}}, "r²SCAN against r²SCAN+rVV10": {"on_each_member's_sign": {"agree": 2, "disagree": 0}, "on_each_pair's_order": {"agree": 1, "disagree": 0}, "mean_difference": -0.172, "mean_absolute_difference_as_percent_of_the_mean_size": 22.9, "mean_absolute_difference_in_changes_between_members_as_percent_of_their_mean_size": 3.5}, "PBEsol against r²SCAN+rVV10": {"on_each_member's_sign": {"agree": 2, "disagree": 0}, "on_each_pair's_order": {"agree": 1, "disagree": 0}, "mean_difference": -0.046, "mean_absolute_difference_as_percent_of_the_mean_size": 13.2, "mean_absolute_difference_in_changes_between_members_as_percent_of_their_mean_size": 13.2}, "LDA against r²SCAN+rVV10": {"on_each_member's_sign": {"agree": 2, "disagree": 0}, "on_each_pair's_order": {"agree": 1, "disagree": 0}, "mean_difference": -0.0805, "mean_absolute_difference_as_percent_of_the_mean_size": 10.7, "mean_absolute_difference_in_changes_between_members_as_percent_of_their_mean_size": 1.4}, "one-shot HSE06 against r²SCAN+rVV10": {"on_each_member's_sign": {"agree": 2, "disagree": 0}, "on_each_pair's_order": {"agree": 1, "disagree": 0}, "mean_difference": -0.1, "mean_absolute_difference_as_percent_of_the_mean_size": 13.3, "mean_absolute_difference_in_changes_between_members_as_percent_of_their_mean_size": 12.8}, "HSE06 against r²SCAN+rVV10": {"on_each_member's_sign": {"agree": 2, "disagree": 0}, "on_each_pair's_order": {"agree": 1, "disagree": 0}, "mean_difference": -0.103, "mean_absolute_difference_as_percent_of_the_mean_size": 13.7, "mean_absolute_difference_in_changes_between_members_as_percent_of_their_mean_size": 12.6}}}, {"quantity": "the film's energy over the compound's usual crystal, against free HF and H2O at 0 K, in meV per cation", "methods_and_checks": ["Single points, in VASP unless another code is named, on r²SCAN+rVV10 structures that the learned potential PET-MAD searched, at 0 K with static nuclei. One-shot HSE06 is HSE06's energy and levels on r²SCAN+rVV10's orbitals, without self-consistency. It hasn't been checked against measurements. A search with twice the effort, from another seed, found a lower form, by over 0.02 J/m², in 3 of 34 films with an ending or moved ions that keep their phase. The largest gain was 0.09 J/m², or 8% of their mean surface energy. The records give the forms so found, but a film with no such start may have missed as much."], "members": [{"member": "n = 1", "r²SCAN+rVV10": 123.5, "r²SCAN": 69.2, "PBEsol": 83.8, "LDA": 98.8, "one-shot HSE06": 69.8, "HSE06": 69.2}, {"member": "n = 2", "r²SCAN+rVV10": -288.9, "r²SCAN": -328.8, "PBEsol": -274.3, "LDA": -308.1, "one-shot HSE06": -289.9, "HSE06": -291.1}], "agreement": {"margin": 3.0, "all methods": {"on_each_member's_sign": {"agree": 2, "disagree": 0}, "on_each_pair's_order": {"agree": 1, "disagree": 0}}, "r²SCAN against r²SCAN+rVV10": {"on_each_member's_sign": {"agree": 2, "disagree": 0}, "on_each_pair's_order": {"agree": 1, "disagree": 0}, "mean_difference": -47.1, "mean_absolute_difference_as_percent_of_the_mean_size": 22.8, "mean_absolute_difference_in_changes_between_members_as_percent_of_their_mean_size": 3.5}, "PBEsol against r²SCAN+rVV10": {"on_each_member's_sign": {"agree": 2, "disagree": 0}, "on_each_pair's_order": {"agree": 1, "disagree": 0}, "mean_difference": -12.6, "mean_absolute_difference_as_percent_of_the_mean_size": 13.2, "mean_absolute_difference_in_changes_between_members_as_percent_of_their_mean_size": 13.2}, "LDA against r²SCAN+rVV10": {"on_each_member's_sign": {"agree": 2, "disagree": 0}, "on_each_pair's_order": {"agree": 1, "disagree": 0}, "mean_difference": -22.0, "mean_absolute_difference_as_percent_of_the_mean_size": 10.6, "mean_absolute_difference_in_changes_between_members_as_percent_of_their_mean_size": 1.3}, "one-shot HSE06 against r²SCAN+rVV10": {"on_each_member's_sign": {"agree": 2, "disagree": 0}, "on_each_pair's_order": {"agree": 1, "disagree": 0}, "mean_difference": -27.4, "mean_absolute_difference_as_percent_of_the_mean_size": 13.3, "mean_absolute_difference_in_changes_between_members_as_percent_of_their_mean_size": 12.8}, "HSE06 against r²SCAN+rVV10": {"on_each_member's_sign": {"agree": 2, "disagree": 0}, "on_each_pair's_order": {"agree": 1, "disagree": 0}, "mean_difference": -28.3, "mean_absolute_difference_as_percent_of_the_mean_size": 13.7, "mean_absolute_difference_in_changes_between_members_as_percent_of_their_mean_size": 12.6}}}, {"quantity": "the film's gap, in eV", "methods_and_checks": ["Single points, in VASP unless another code is named, on r²SCAN+rVV10 structures that the learned potential PET-MAD searched, at 0 K with static nuclei. One-shot HSE06 is HSE06's energy and levels on r²SCAN+rVV10's orbitals, without self-consistency. The crystals' ionisation energies in HSE06, one-shot or self-consistent, against 9 from photoemission on oxides and GaN: 7% off on average (our mark is 10%), and 3 are too large in size; the changes between them are 71% off (mark 50%), and 24 of 27 go the right way. This missed our marks. A search with twice the effort, from another seed, found a lower form, by over 0.02 J/m², in 3 of 34 films with an ending or moved ions that keep their phase. The largest gain was 0.09 J/m², or 8% of their mean surface energy. The records give the forms so found, but a film with no such start may have missed as much. One-shot gaps are wider than self-consistent ones by 10% in TiO2, 32% in CeO2, and within 5% of them in our other compounds that had both."], "members": [{"member": "n = 1", "r²SCAN+rVV10": 4.77, "one-shot HSE06": 6.0, "HSE06": 5.88}, {"member": "n = 2", "r²SCAN+rVV10": 4.74, "one-shot HSE06": 5.95, "HSE06": 5.85}], "agreement": {"margin": 0.05, "all methods": {"on_each_member's_sign": {"agree": 2, "disagree": 0}, "on_each_pair's_order": {"agree": 0, "disagree": 0, "too_close_to_tell": 1}}, "one-shot HSE06 against r²SCAN+rVV10": {"on_each_member's_sign": {"agree": 2, "disagree": 0}, "on_each_pair's_order": {"agree": 0, "disagree": 0, "too_close_to_tell": 1}, "mean_difference": 1.22, "mean_absolute_difference_as_percent_of_the_mean_size": 25.7, "mean_absolute_difference_in_changes_between_members_as_percent_of_their_mean_size": null}, "HSE06 against r²SCAN+rVV10": {"on_each_member's_sign": {"agree": 2, "disagree": 0}, "on_each_pair's_order": {"agree": 0, "disagree": 0, "too_close_to_tell": 1}, "mean_difference": 1.11, "mean_absolute_difference_as_percent_of_the_mean_size": 23.3, "mean_absolute_difference_in_changes_between_members_as_percent_of_their_mean_size": null}}}, {"quantity": "the crystal's ionisation energy through the film's faces, as their mean, in eV", "methods_and_checks": ["Single points, in VASP unless another code is named, on r²SCAN+rVV10 structures that the learned potential PET-MAD searched, at 0 K with static nuclei. One-shot HSE06 is HSE06's energy and levels on r²SCAN+rVV10's orbitals, without self-consistency. The crystals' ionisation energies in HSE06, one-shot or self-consistent, against 9 from photoemission on oxides and GaN: 7% off on average (our mark is 10%), and 3 are too large in size; the changes between them are 71% off (mark 50%), and 24 of 27 go the right way. This missed our marks. A search with twice the effort, from another seed, found a lower form, by over 0.02 J/m², in 3 of 34 films with an ending or moved ions that keep their phase. The largest gain was 0.09 J/m², or 8% of their mean surface energy. The records give the forms so found, but a film with no such start may have missed as much. One-shot gaps are wider than self-consistent ones by 10% in TiO2, 32% in CeO2, and within 5% of them in our other compounds that had both."], "members": [{"member": "n = 1", "r²SCAN+rVV10": 8.32, "one-shot HSE06": 9.05, "HSE06": 9.1}, {"member": "n = 2", "r²SCAN+rVV10": 9.09, "one-shot HSE06": 9.83, "HSE06": 9.93}], "agreement": {"margin": 0.05, "all methods": {"on_each_member's_sign": {"agree": 2, "disagree": 0}, "on_each_pair's_order": {"agree": 1, "disagree": 0}}, "one-shot HSE06 against r²SCAN+rVV10": {"on_each_member's_sign": {"agree": 2, "disagree": 0}, "on_each_pair's_order": {"agree": 1, "disagree": 0}, "mean_difference": 0.735, "mean_absolute_difference_as_percent_of_the_mean_size": 8.4, "mean_absolute_difference_in_changes_between_members_as_percent_of_their_mean_size": 1.3}, "HSE06 against r²SCAN+rVV10": {"on_each_member's_sign": {"agree": 2, "disagree": 0}, "on_each_pair's_order": {"agree": 1, "disagree": 0}, "mean_difference": 0.81, "mean_absolute_difference_as_percent_of_the_mean_size": 9.3, "mean_absolute_difference_in_changes_between_members_as_percent_of_their_mean_size": 7.8}}}, {"quantity": "the energy of the change from the bare film, against free HF and H2O at 0 K, in eV for each (O replaced by 2 F)", "methods_and_checks": ["Single points, in VASP unless another code is named, on r²SCAN+rVV10 structures that the learned potential PET-MAD searched, at 0 K with static nuclei. One-shot HSE06 is HSE06's energy and levels on r²SCAN+rVV10's orbitals, without self-consistency. It hasn't been checked against measurements. A search with twice the effort, from another seed, found a lower form, by over 0.02 J/m², in 3 of 34 films with an ending or moved ions that keep their phase. The largest gain was 0.09 J/m², or 8% of their mean surface energy. The records give the forms so found, but a film with no such start may have missed as much."], "members": [{"member": "n = 1", "r²SCAN+rVV10": -2.212, "r²SCAN": -2.156, "PBEsol": -1.928, "LDA": -2.257, "one-shot HSE06": -1.937, "HSE06": -1.938}, {"member": "n = 2", "r²SCAN+rVV10": -2.343, "r²SCAN": -2.272, "PBEsol": -2.038, "LDA": -2.349, "one-shot HSE06": -2.048, "HSE06": -2.05}], "agreement": {"margin": 0.03, "all methods": {"on_each_member's_sign": {"agree": 2, "disagree": 0}, "on_each_pair's_order": {"agree": 1, "disagree": 0}}, "r²SCAN against r²SCAN+rVV10": {"on_each_member's_sign": {"agree": 2, "disagree": 0}, "on_each_pair's_order": {"agree": 1, "disagree": 0}, "mean_difference": 0.0635, "mean_absolute_difference_as_percent_of_the_mean_size": 2.8, "mean_absolute_difference_in_changes_between_members_as_percent_of_their_mean_size": 11.5}, "PBEsol against r²SCAN+rVV10": {"on_each_member's_sign": {"agree": 2, "disagree": 0}, "on_each_pair's_order": {"agree": 1, "disagree": 0}, "mean_difference": 0.295, "mean_absolute_difference_as_percent_of_the_mean_size": 12.9, "mean_absolute_difference_in_changes_between_members_as_percent_of_their_mean_size": 16.0}, "LDA against r²SCAN+rVV10": {"on_each_member's_sign": {"agree": 2, "disagree": 0}, "on_each_pair's_order": {"agree": 1, "disagree": 0}, "mean_difference": -0.0255, "mean_absolute_difference_as_percent_of_the_mean_size": 1.1, "mean_absolute_difference_in_changes_between_members_as_percent_of_their_mean_size": 29.8}, "one-shot HSE06 against r²SCAN+rVV10": {"on_each_member's_sign": {"agree": 2, "disagree": 0}, "on_each_pair's_order": {"agree": 1, "disagree": 0}, "mean_difference": 0.285, "mean_absolute_difference_as_percent_of_the_mean_size": 12.5, "mean_absolute_difference_in_changes_between_members_as_percent_of_their_mean_size": 15.3}, "HSE06 against r²SCAN+rVV10": {"on_each_member's_sign": {"agree": 2, "disagree": 0}, "on_each_pair's_order": {"agree": 1, "disagree": 0}, "mean_difference": 0.284, "mean_absolute_difference_as_percent_of_the_mean_size": 12.4, "mean_absolute_difference_in_changes_between_members_as_percent_of_their_mean_size": 14.5}}}, {"quantity": "the mean surface stress, in N/m", "methods_and_checks": ["Single points, in VASP unless another code is named, on r²SCAN+rVV10 structures that the learned potential PET-MAD searched, at 0 K with static nuclei. One-shot HSE06 is HSE06's energy and levels on r²SCAN+rVV10's orbitals, without self-consistency. It hasn't been checked against measurements. A search with twice the effort, from another seed, found a lower form, by over 0.02 J/m², in 3 of 34 films with an ending or moved ions that keep their phase. The largest gain was 0.09 J/m², or 8% of their mean surface energy. The records give the forms so found, but a film with no such start may have missed as much."], "members": [{"member": "n = 1", "r²SCAN+rVV10": 0.93}, {"member": "n = 2", "r²SCAN+rVV10": -0.35}]}]}